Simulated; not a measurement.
{"formula": "LuAu2", "space_group": "I4/mmm", "property": "relaxed structure and ground state", "method": {"name": "r²SCAN", "program": "dft", "spin_orbit_shift_from": {"band gap": "r²SCAN+SOC", "formation energy": "r²SCAN+SOC"}, "in_general": "The crystal is relaxed with density functional theory in a plane-wave PAW code, using r²SCAN, a meta-GGA functional, with spin. DFT starts from a learned potential's guess (PET-MAD or PET-OMat) where that lies near the starting structure, and from the starting structure too where the guess goes far. A few collinear magnetic orders are tried wherever a moment survives, and the relaxation keeps the starting symmetry unless such an order lowers it. All this is at 0 K, for perfectly ordered crystals, without zero-point energy, spin–orbit coupling, a Hubbard U or long-range dispersion forces."}, "values": {"volume_Å3_per_atom": 19.79, "density_g_per_cm3": 15.91, "formation_energy_eV_per_atom": -0.918, "cohesive_energy_eV_per_atom": 4.64, "band_gap_eV": 0.0, "formation_energy_with_spin_orbit_eV_per_atom": -0.933, "band_gap_with_spin_orbit_eV": 0.0, "magnetic_order": "none"}, "structure": {"cell": {"a": 3.652, "c": 8.906}, "sites": [["Lu", "2a", 0, 0, 0], ["Au", "4e", 0, 0, 0.3356]], "relaxed_in": "r²SCAN", "starting_structure": "a calculated one from the Materials Project", "before_relaxation": {"space_group": "I4/mmm", "cell": {"a": 3.645, "c": 8.897}, "sites": [["Lu", "2a", 0, 0, 0], ["Au", "4e", 0, 0, 0.3361]]}}, "notes_on_the_results": {"notes": ["Relaxed LuAu₂: space group I4/mmm, 3 atoms in the primitive cell, 19.79 Å³ per atom, 15.91 g/cm³", "Neighbours: Lu has 10 Au (8 at 2.97 and 2 at 2.99 Å). Au has 5 Au (1 at 2.93 and 4 at 3.00 Å) and 5 Lu (4 at 2.97 and 1 at 2.99 Å). The shortest Lu–Lu distance is 3.65 Å.", "Formation energy: −0.918 eV per atom, from hcp Lu (space group P6_3/mmc, ferromagnetic in r²SCAN, unlike the real metal; the moments lower it by about 25 meV per atom) and fcc Au (space group Fm-3m).", "Magnetism: no moments. No lower state came from starting with parallel spins.", "Band gap (r²SCAN): none, so it is a metal. The density of states at the Fermi level, averaged over about 0.1 eV, is 0.31 per eV per atom.", "In r²SCAN it is a metal with spin–orbit coupling and without it. The coupling raises the density of states at the Fermi level by 0.01 per eV per atom, to 0.32.", "In r²SCAN the coupling lowers the formation energy by 0.015 eV per atom, to −0.933."]}, "run_times": {"this_calculation": ["r²SCAN single point, 4 runs (3 atoms): from 5 s (512 k-points, light settings) to 7 s (512 k-points, spin-polarised, light settings) on 4 vCPUs (AMD EPYC), summing to 26 s.", "r²SCAN relaxation (3 atoms, 600 k-points, 5 steps): 10 s on 4 vCPUs (AMD EPYC).", "r²SCAN relaxation (3 atoms, 3,888 k-points, 4 steps): 9 s on 16 vCPUs (AMD EPYC).", "r²SCAN single point with band energies (3 atoms, 864 k-points, bands at 336 k-points): 11 s on 4 vCPUs (AMD EPYC).", "r²SCAN single point with density of states (3 atoms, 3,087 k-points): 14 s on 4 vCPUs (AMD EPYC).", "r²SCAN+SOC single point with density of states (3 atoms, 3,087 k-points): 15 s on 16 vCPUs (AMD EPYC).", "Together these used 10 vCPU-minutes."]}}